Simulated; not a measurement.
{"formula": "CuFe2(P2O7)2", "space_group": "P2_1/c", "property": "infrared spectrum", "method": {"name": "r²SCAN+U (U = 2.5 eV on Fe), from the harmonic vibrations at Γ and the Born charges, with those charges from Berry phases, and with the electronic permittivity in HSE06", "program": "dft", "known_error": "In our tests of r²SCAN on 200 measured infrared and Raman lines of 41 crystals, half of the frequencies were within 1.6% and nine in ten within 7%, soft ones worst, but no intensity was compared with a measurement; none of those tests was on a magnet."}, "notes": ["In our tests HSE06's electronic permittivity was 5% below the measured one in MnO, and 7 to 25% below PBEsol+U's in four oxides.", "By symmetry, the optical modes are 30Ag + 30Bg, seen in Raman spectra alone; and 32Au + 31Bu, seen in infrared spectra alone.", "Only a few kinds of bond are examined in naming a mode's motion, so it may also stretch others.", "The lines are at their harmonic, transverse frequencies. Stability away from Γ wasn't calculated. Intensities are areas, averaged over directions and for a mole of the formula as it's written. A relative one has the largest as 100, and is null where symmetry forbids the line. Brackets give the direction of the field that is absorbed. Only the main shares of the kinetic energy are given.", "The remaining notes are on the crystal's structure and ground state.", "r²SCAN+U can choose the wrong magnetic order, or give one to a crystal that really has none."], "caution": "The crystal's structure or ground state is in some doubt; see the notes after the results.", "structure": {"cell": {"a": 6.61, "b": 5.182, "c": 16.807, "beta": 111.15}, "sites": [["Cu", "2a", 0, 0, 0], ["Fe", "4e", 0.2168, 0.2455, 0.8801], ["P", "4e", 0.1143, 0.2485, 0.6678], ["P", "4e", 0.4507, 0.2237, 0.5949], ["O", "4e", 0.018, 0.5274, 0.8827], ["O", "4e", 0.0382, 0.5061, 0.6185], ["O", "4e", 0.1267, 0.223, 0.2579], ["O", "4e", 0.2588, 0.1989, 0.013], ["O", "4e", 0.3576, 0.2183, 0.6707], ["O", "4e", 0.3698, 0.5815, 0.3808], ["O", "4e", 0.4787, 0.0495, 0.4128]], "relaxed_in": "r²SCAN+U (U = 2.5 eV on Fe)", "starting_structure": "a measured one from the Crystallography Open Database"}, "values": {"infrared_active_lines": 63, "strongest_line_cm-1": 1124, "its_intensity_km_per_mol": 3667, "total_intensity_km_per_mol": 20576, "highest_polar_longitudinal_frequency_cm-1": 1309, "lines": [{"frequency_cm-1": 57, "symmetry": "Au (∥ b)", "relative_intensity": 0, "raman_active": false, "kinetic_energy": "O 44%, P 23%, Cu 17%", "motion": "shifts P₂O₇ groups"}, {"frequency_cm-1": 61, "symmetry": "Bu (⊥ b)", "relative_intensity": 0, "raman_active": false, "kinetic_energy": "O 38%, Fe 22%, P 21%"}, {"frequency_cm-1": 66, "symmetry": "Ag", "relative_intensity": null, "raman_active": true, "kinetic_energy": "O 49%, Fe 26%, P 25%", "motion": "shifts P₂O₇ groups"}, {"frequency_cm-1": 71, "symmetry": "Bg", "relative_intensity": null, "raman_active": true, "kinetic_energy": "O 51%, Fe 26%, P 23%"}, {"frequency_cm-1": 93, "symmetry": "Ag", "relative_intensity": null, "raman_active": true, "kinetic_energy": "O 69%, P 22%"}, {"frequency_cm-1": 97, "symmetry": "Au (∥ b)", "relative_intensity": 0, "raman_active": false, "kinetic_energy": "O 43%, Cu 41%"}, {"frequency_cm-1": 99, "symmetry": "Bg", "relative_intensity": null, "raman_active": true, "kinetic_energy": "O 77%", "motion": "turns P₂O₇ groups"}, {"frequency_cm-1": 102, "symmetry": "Bu (⊥ b)", "relative_intensity": 0, "raman_active": false, "kinetic_energy": "Cu 60%, O 28%"}, {"frequency_cm-1": 107, "symmetry": "Bg", "relative_intensity": null, "raman_active": true, "kinetic_energy": "O 55%, P 25%, Fe 20%", "motion": "shifts P₂O₇ groups"}, {"frequency_cm-1": 112, "symmetry": "Au (∥ b)", "relative_intensity": 0, "raman_active": false, "kinetic_energy": "O 53%, Cu 23%"}, {"frequency_cm-1": 128, "symmetry": "Ag", "relative_intensity": null, "raman_active": true, "kinetic_energy": "O 75%, P 16%", "motion": "turns P₂O₇ groups"}, {"frequency_cm-1": 134, "symmetry": "Bg", "relative_intensity": null, "raman_active": true, "kinetic_energy": "O 72%, P 18%", "motion": "turns P₂O₇ groups"}, {"frequency_cm-1": 138, "symmetry": "Bu (⊥ b)", "relative_intensity": 0, "raman_active": false, "kinetic_energy": "O 81%", "motion": "turns P₂O₇ groups"}, {"frequency_cm-1": 142, "symmetry": "Ag", "relative_intensity": null, "raman_active": true, "kinetic_energy": "O 84%"}, {"frequency_cm-1": 151, "symmetry": "Au (∥ b)", "relative_intensity": 0, "raman_active": false, "kinetic_energy": "O 61%, Cu 24%"}, {"frequency_cm-1": 154, "symmetry": "Bu (⊥ b)", "relative_intensity": 0, "raman_active": false, "kinetic_energy": "O 78%"}, {"frequency_cm-1": 156, "symmetry": "Au (∥ b)", "relative_intensity": 0, "raman_active": false, "kinetic_energy": "O 67%, Cu 22%"}, {"frequency_cm-1": 156, "symmetry": "Bg", "relative_intensity": null, "raman_active": true, "kinetic_energy": "O 76%, Fe 17%"}, {"frequency_cm-1": 166, "symmetry": "Au (∥ b)", "relative_intensity": 0, "raman_active": false, "kinetic_energy": "O 71%"}, {"frequency_cm-1": 169, "symmetry": "Bu (⊥ b)", "relative_intensity": 0, "raman_active": false, "kinetic_energy": "O 81%", "motion": "bends P₂O₇ groups"}, {"frequency_cm-1": 170, "symmetry": "Ag", "relative_intensity": null, "raman_active": true, "kinetic_energy": "O 86%"}, {"frequency_cm-1": 172, "symmetry": "Bg", "relative_intensity": null, "raman_active": true, "kinetic_energy": "O 87%"}, {"frequency_cm-1": 173, "symmetry": "Au (∥ b)", "relative_intensity": 0, "raman_active": false, "kinetic_energy": "O 75%"}, {"frequency_cm-1": 181, "symmetry": "Ag", "relative_intensity": null, "raman_active": true, "kinetic_energy": "O 78%, Fe 15%"}, {"frequency_cm-1": 190, "symmetry": "Ag", "relative_intensity": null, "raman_active": true, "kinetic_energy": "Fe 56%, O 26%, P 18%"}, {"frequency_cm-1": 192, "symmetry": "Bu (⊥ b)", "relative_intensity": 3, "raman_active": false, "kinetic_energy": "O 50%, Cu 24%, P 18%"}, {"frequency_cm-1": 200, "symmetry": "Ag", "relative_intensity": null, "raman_active": true, "kinetic_energy": "O 66%, Fe 29%"}, {"frequency_cm-1": 201, "symmetry": "Bu (⊥ b)", "relative_intensity": 2, "raman_active": false, "kinetic_energy": "O 85%"}, {"frequency_cm-1": 207, "symmetry": "Au (∥ b)", "relative_intensity": 0, "raman_active": false, "kinetic_energy": "O 34%, Fe 30%, Cu 28%"}, {"frequency_cm-1": 213, "symmetry": "Bg", "relative_intensity": null, "raman_active": true, "kinetic_energy": "O 62%, Fe 20%, P 18%"}, {"frequency_cm-1": 216, "symmetry": "Au (∥ b)", "relative_intensity": 1, "raman_active": false, "kinetic_energy": "O 72%"}, {"frequency_cm-1": 232, "symmetry": "Bg", "relative_intensity": null, "raman_active": true, "kinetic_energy": "O 62%, Fe 34%"}, {"frequency_cm-1": 236, "symmetry": "Bu (⊥ b)", "relative_intensity": 9, "raman_active": false, "kinetic_energy": "Fe 45%, O 41%"}, {"frequency_cm-1": 247, "symmetry": "Bu (⊥ b)", "relative_intensity": 0, "raman_active": false, "kinetic_energy": "Cu 54%, O 33%"}, {"frequency_cm-1": 262, "symmetry": "Bg", "relative_intensity": null, "raman_active": true, "kinetic_energy": "O 51%, Fe 42%"}, {"frequency_cm-1": 265, "symmetry": "Au (∥ b)", "relative_intensity": 23, "raman_active": false, "kinetic_energy": "Fe 51%, O 36%"}, {"frequency_cm-1": 265, "symmetry": "Ag", "relative_intensity": null, "raman_active": true, "kinetic_energy": "Fe 50%, O 43%"}, {"frequency_cm-1": 266, "symmetry": "Bu (⊥ b)", "relative_intensity": 7, "raman_active": false, "kinetic_energy": "Fe 49%, O 39%"}, {"frequency_cm-1": 271, "symmetry": "Au (∥ b)", "relative_intensity": 0, "raman_active": false, "kinetic_energy": "Fe 39%, Cu 28%, O 28%"}, {"frequency_cm-1": 280, "symmetry": "Bu (⊥ b)", "relative_intensity": 3, "raman_active": false, "kinetic_energy": "O 73%, Fe 17%", "motion": "bends P₂O₇ groups"}, {"frequency_cm-1": 287, "symmetry": "Ag", "relative_intensity": null, "raman_active": true, "kinetic_energy": "O 54%, Fe 36%"}, {"frequency_cm-1": 289, "symmetry": "Bg", "relative_intensity": null, "raman_active": true, "kinetic_energy": "O 86%", "motion": "bends P₂O₇ groups"}, {"frequency_cm-1": 305, "symmetry": "Bg", "relative_intensity": null, "raman_active": true, "kinetic_energy": "Fe 47%, O 43%"}, {"frequency_cm-1": 305, "symmetry": "Au (∥ b)", "relative_intensity": 2, "raman_active": false, "kinetic_energy": "O 51%, Fe 24%"}, {"frequency_cm-1": 316, "symmetry": "Au (∥ b)", "relative_intensity": 5, "raman_active": false, "kinetic_energy": "O 74%, Fe 18%", "motion": "bends P₂O₇ groups"}, {"frequency_cm-1": 318, "symmetry": "Bu (⊥ b)", "relative_intensity": 15, "raman_active": false, "kinetic_energy": "Fe 51%, O 34%"}, {"frequency_cm-1": 320, "symmetry": "Ag", "relative_intensity": null, "raman_active": true, "kinetic_energy": "O 93%", "motion": "bends P₂O₇ groups"}, {"frequency_cm-1": 341, "symmetry": "Bu (⊥ b)", "relative_intensity": 0, "raman_active": false, "kinetic_energy": "O 91%", "motion": "bends P₂O₇ groups"}, {"frequency_cm-1": 341, "symmetry": "Ag", "relative_intensity": null, "raman_active": true, "kinetic_energy": "O 57%, Fe 31%"}, {"frequency_cm-1": 343, "symmetry": "Au (∥ b)", "relative_intensity": 0, "raman_active": false, "kinetic_energy": "O 93%", "motion": "bends P₂O₇ groups"}, {"frequency_cm-1": 352, "symmetry": "Bg", "relative_intensity": null, "raman_active": true, "kinetic_energy": "O 67%, Fe 24%"}, {"frequency_cm-1": 357, "symmetry": "Ag", "relative_intensity": null, "raman_active": true, "kinetic_energy": "O 93%", "motion": "bends P₂O₇ groups"}, {"frequency_cm-1": 358, "symmetry": "Bg", "relative_intensity": null, "raman_active": true, "kinetic_energy": "O 86%", "motion": "bends P₂O₇ groups"}, {"frequency_cm-1": 359, "symmetry": "Au (∥ b)", "relative_intensity": 0, "raman_active": false, "kinetic_energy": "O 69%"}, {"frequency_cm-1": 361, "symmetry": "Bu (⊥ b)", "relative_intensity": 14, "raman_active": false, "kinetic_energy": "O 68%"}, {"frequency_cm-1": 371, "symmetry": "Ag", "relative_intensity": null, "raman_active": true, "kinetic_energy": "O 89%", "motion": "bends P₂O₇ groups"}, {"frequency_cm-1": 373, "symmetry": "Bg", "relative_intensity": null, "raman_active": true, "kinetic_energy": "O 89%", "motion": "bends P₂O₇ groups"}, {"frequency_cm-1": 382, "symmetry": "Bu (⊥ b)", "relative_intensity": 7, "raman_active": false, "kinetic_energy": "O 82%", "motion": "bends P₂O₇ groups"}, {"frequency_cm-1": 386, "symmetry": "Au (∥ b)", "relative_intensity": 6, "raman_active": false, "kinetic_energy": "O 82%", "motion": "bends P₂O₇ groups"}, {"frequency_cm-1": 389, "symmetry": "Ag", "relative_intensity": null, "raman_active": true, "kinetic_energy": "O 88%", "motion": "bends P₂O₇ groups"}, {"frequency_cm-1": 398, "symmetry": "Bg", "relative_intensity": null, "raman_active": true, "kinetic_energy": "O 80%", "motion": "bends P₂O₇ groups"}, {"frequency_cm-1": 401, "symmetry": "Bu (⊥ b)", "relative_intensity": 2, "raman_active": false, "kinetic_energy": "O 80%, P 15%", "motion": "bends P₂O₇ groups"}, {"frequency_cm-1": 403, "symmetry": "Au (∥ b)", "relative_intensity": 2, "raman_active": false, "kinetic_energy": "O 77%", "motion": "bends P₂O₇ groups"}, {"frequency_cm-1": 434, "symmetry": "Ag", "relative_intensity": null, "raman_active": true, "kinetic_energy": "O 86%", "motion": "bends P₂O₇ groups"}, {"frequency_cm-1": 438, "symmetry": "Bg", "relative_intensity": null, "raman_active": true, "kinetic_energy": "O 82%, P 15%", "motion": "bends P₂O₇ groups"}, {"frequency_cm-1": 444, "symmetry": "Au (∥ b)", "relative_intensity": 0, "raman_active": false, "kinetic_energy": "O 71%, P 25%", "motion": "bends P₂O₇ groups"}, {"frequency_cm-1": 446, "symmetry": "Bu (⊥ b)", "relative_intensity": 13, "raman_active": false, "kinetic_energy": "O 70%, P 26%", "motion": "bends P₂O₇ groups"}, {"frequency_cm-1": 476, "symmetry": "Ag", "relative_intensity": null, "raman_active": true, "kinetic_energy": "O 74%, P 22%", "motion": "bends P₂O₇ groups"}, {"frequency_cm-1": 477, "symmetry": "Au (∥ b)", "relative_intensity": 0, "raman_active": false, "kinetic_energy": "O 71%, P 20%", "motion": "bends P₂O₇ groups"}, {"frequency_cm-1": 478, "symmetry": "Bg", "relative_intensity": null, "raman_active": true, "kinetic_energy": "O 73%, P 22%", "motion": "bends P₂O₇ groups"}, {"frequency_cm-1": 480, "symmetry": "Bu (⊥ b)", "relative_intensity": 0, "raman_active": false, "kinetic_energy": "O 71%, P 20%", "motion": "bends P₂O₇ groups"}, {"frequency_cm-1": 494, "symmetry": "Ag", "relative_intensity": null, "raman_active": true, "kinetic_energy": "O 63%, P 37%", "motion": "bends P₂O₇ groups"}, {"frequency_cm-1": 503, "symmetry": "Bg", "relative_intensity": null, "raman_active": true, "kinetic_energy": "O 65%, P 33%", "motion": "bends P₂O₇ groups"}, {"frequency_cm-1": 516, "symmetry": "Au (∥ b)", "relative_intensity": 0, "raman_active": false, "kinetic_energy": "O 53%, P 38%", "motion": "bends P₂O₇ groups"}, {"frequency_cm-1": 516, "symmetry": "Bu (⊥ b)", "relative_intensity": 0, "raman_active": false, "kinetic_energy": "O 59%, P 37%", "motion": "bends P₂O₇ groups"}, {"frequency_cm-1": 533, "symmetry": "Bg", "relative_intensity": null, "raman_active": true, "kinetic_energy": "O 70%, P 28%", "motion": "bends P₂O₇ groups"}, {"frequency_cm-1": 535, "symmetry": "Bu (⊥ b)", "relative_intensity": 20, "raman_active": false, "kinetic_energy": "O 66%, P 25%", "motion": "bends P₂O₇ groups"}, {"frequency_cm-1": 540, "symmetry": "Au (∥ b)", "relative_intensity": 0, "raman_active": false, "kinetic_energy": "O 67%, P 26%", "motion": "bends P₂O₇ groups"}, {"frequency_cm-1": 540, "symmetry": "Ag", "relative_intensity": null, "raman_active": true, "kinetic_energy": "O 68%, P 27%", "motion": "bends P₂O₇ groups"}, {"frequency_cm-1": 552, "symmetry": "Ag", "relative_intensity": null, "raman_active": true, "kinetic_energy": "O 69%, P 31%", "motion": "bends P₂O₇ groups"}, {"frequency_cm-1": 561, "symmetry": "Bg", "relative_intensity": null, "raman_active": true, "kinetic_energy": "O 69%, P 30%", "motion": "bends P₂O₇ groups"}, {"frequency_cm-1": 571, "symmetry": "Au (∥ b)", "relative_intensity": 1, "raman_active": false, "kinetic_energy": "O 69%, P 25%", "motion": "bends P₂O₇ groups"}, {"frequency_cm-1": 573, "symmetry": "Bu (⊥ b)", "relative_intensity": 5, "raman_active": false, "kinetic_energy": "O 70%, P 24%", "motion": "bends P₂O₇ groups"}, {"frequency_cm-1": 599, "symmetry": "Bg", "relative_intensity": null, "raman_active": true, "kinetic_energy": "O 71%, P 23%", "motion": "bends P₂O₇ groups"}, {"frequency_cm-1": 599, "symmetry": "Ag", "relative_intensity": null, "raman_active": true, "kinetic_energy": "O 71%, P 22%", "motion": "bends P₂O₇ groups"}, {"frequency_cm-1": 602, "symmetry": "Bu (⊥ b)", "relative_intensity": 4, "raman_active": false, "kinetic_energy": "O 71%, P 22%", "motion": "bends P₂O₇ groups"}, {"frequency_cm-1": 606, "symmetry": "Au (∥ b)", "relative_intensity": 2, "raman_active": false, "kinetic_energy": "O 73%, P 20%", "motion": "bends P₂O₇ groups"}, {"frequency_cm-1": 649, "symmetry": "Bu (⊥ b)", "relative_intensity": 5, "raman_active": false, "kinetic_energy": "O 74%, P 22%", "motion": "bends P₂O₇ groups"}, {"frequency_cm-1": 653, "symmetry": "Bg", "relative_intensity": null, "raman_active": true, "kinetic_energy": "O 78%, P 20%", "motion": "bends P₂O₇ groups"}, {"frequency_cm-1": 659, "symmetry": "Au (∥ b)", "relative_intensity": 0, "raman_active": false, "kinetic_energy": "O 76%, P 19%", "motion": "bends P₂O₇ groups"}, {"frequency_cm-1": 659, "symmetry": "Ag", "relative_intensity": null, "raman_active": true, "kinetic_energy": "O 77%, P 20%", "motion": "bends P₂O₇ groups"}, {"frequency_cm-1": 737, "symmetry": "Bu (⊥ b)", "relative_intensity": 8, "raman_active": false, "kinetic_energy": "P 54%, O 46%", "motion": "stretches P–O symmetrically"}, {"frequency_cm-1": 750, "symmetry": "Bg", "relative_intensity": null, "raman_active": true, "kinetic_energy": "P 52%, O 47%", "motion": "stretches P–O symmetrically"}, {"frequency_cm-1": 758, "symmetry": "Au (∥ b)", "relative_intensity": 0, "raman_active": false, "kinetic_energy": "O 50%, P 49%", "motion": "stretches P–O symmetrically"}, {"frequency_cm-1": 761, "symmetry": "Ag", "relative_intensity": null, "raman_active": true, "kinetic_energy": "P 51%, O 49%", "motion": "stretches P–O symmetrically"}, {"frequency_cm-1": 906, "symmetry": "Ag", "relative_intensity": null, "raman_active": true, "kinetic_energy": "O 77%, P 23%", "motion": "stretches P–O"}, {"frequency_cm-1": 908, "symmetry": "Bg", "relative_intensity": null, "raman_active": true, "kinetic_energy": "O 76%, P 24%", "motion": "stretches P–O"}, {"frequency_cm-1": 926, "symmetry": "Bu (⊥ b)", "relative_intensity": 46, "raman_active": false, "kinetic_energy": "O 79%, P 21%", "motion": "stretches P–O"}, {"frequency_cm-1": 926, "symmetry": "Au (∥ b)", "relative_intensity": 8, "raman_active": false, "kinetic_energy": "O 78%, P 22%", "motion": "stretches P–O"}, {"frequency_cm-1": 966, "symmetry": "Bu (⊥ b)", "relative_intensity": 57, "raman_active": false, "kinetic_energy": "O 67%, P 33%", "motion": "stretches P–O"}, {"frequency_cm-1": 994, "symmetry": "Ag", "relative_intensity": null, "raman_active": true, "kinetic_energy": "O 74%, P 26%", "motion": "stretches P–O antisymmetrically"}, {"frequency_cm-1": 999, "symmetry": "Au (∥ b)", "relative_intensity": 15, "raman_active": false, "kinetic_energy": "O 72%, P 28%", "motion": "stretches P–O antisymmetrically"}, {"frequency_cm-1": 1006, "symmetry": "Bg", "relative_intensity": null, "raman_active": true, "kinetic_energy": "O 78%, P 22%", "motion": "stretches P–O antisymmetrically"}, {"frequency_cm-1": 1014, "symmetry": "Bu (⊥ b)", "relative_intensity": 42, "raman_active": false, "kinetic_energy": "O 80%, P 20%", "motion": "stretches P–O antisymmetrically"}, {"frequency_cm-1": 1017, "symmetry": "Bg", "relative_intensity": null, "raman_active": true, "kinetic_energy": "O 70%, P 30%", "motion": "stretches P–O"}, {"frequency_cm-1": 1022, "symmetry": "Ag", "relative_intensity": null, "raman_active": true, "kinetic_energy": "O 68%, P 32%", "motion": "stretches P–O"}, {"frequency_cm-1": 1025, "symmetry": "Au (∥ b)", "relative_intensity": 13, "raman_active": false, "kinetic_energy": "O 75%, P 25%", "motion": "stretches P–O"}, {"frequency_cm-1": 1077, "symmetry": "Ag", "relative_intensity": null, "raman_active": true, "kinetic_energy": "O 82%, P 18%", "motion": "stretches P–O"}, {"frequency_cm-1": 1078, "symmetry": "Bg", "relative_intensity": null, "raman_active": true, "kinetic_energy": "O 79%, P 21%", "motion": "stretches P–O"}, {"frequency_cm-1": 1080, "symmetry": "Bu (⊥ b)", "relative_intensity": 25, "raman_active": false, "kinetic_energy": "O 78%, P 22%", "motion": "stretches P–O"}, {"frequency_cm-1": 1084, "symmetry": "Au (∥ b)", "relative_intensity": 1, "raman_active": false, "kinetic_energy": "O 78%, P 22%", "motion": "stretches P–O"}, {"frequency_cm-1": 1112, "symmetry": "Bu (⊥ b)", "relative_intensity": 5, "raman_active": false, "kinetic_energy": "O 71%, P 29%", "motion": "stretches P–O"}, {"frequency_cm-1": 1115, "symmetry": "Bg", "relative_intensity": null, "raman_active": true, "kinetic_energy": "O 69%, P 30%", "motion": "stretches P–O"}, {"frequency_cm-1": 1124, "symmetry": "Au (∥ b)", "relative_intensity": 100, "raman_active": false, "kinetic_energy": "O 65%, P 35%", "motion": "stretches P–O antisymmetrically"}, {"frequency_cm-1": 1125, "symmetry": "Ag", "relative_intensity": null, "raman_active": true, "kinetic_energy": "O 67%, P 33%", "motion": "stretches P–O"}, {"frequency_cm-1": 1143, "symmetry": "Ag", "relative_intensity": null, "raman_active": true, "kinetic_energy": "O 66%, P 34%", "motion": "stretches P–O antisymmetrically"}, {"frequency_cm-1": 1147, "symmetry": "Bg", "relative_intensity": null, "raman_active": true, "kinetic_energy": "O 66%, P 34%", "motion": "stretches P–O antisymmetrically"}, {"frequency_cm-1": 1147, "symmetry": "Bu (⊥ b)", "relative_intensity": 34, "raman_active": false, "kinetic_energy": "O 66%, P 34%", "motion": "stretches P–O"}, {"frequency_cm-1": 1155, "symmetry": "Au (∥ b)", "relative_intensity": 0, "raman_active": false, "kinetic_energy": "O 64%, P 36%", "motion": "stretches P–O antisymmetrically"}, {"frequency_cm-1": 1185, "symmetry": "Ag", "relative_intensity": null, "raman_active": true, "kinetic_energy": "O 64%, P 36%", "motion": "stretches P–O antisymmetrically"}, {"frequency_cm-1": 1193, "symmetry": "Au (∥ b)", "relative_intensity": 6, "raman_active": false, "kinetic_energy": "O 66%, P 34%", "motion": "stretches P–O antisymmetrically"}, {"frequency_cm-1": 1247, "symmetry": "Bu (⊥ b)", "relative_intensity": 43, "raman_active": false, "kinetic_energy": "O 64%, P 36%", "motion": "stretches P–O antisymmetrically"}, {"frequency_cm-1": 1301, "symmetry": "Bg", "relative_intensity": null, "raman_active": true, "kinetic_energy": "O 62%, P 38%", "motion": "stretches P–O antisymmetrically"}]}, "ground_state": {"method": "r²SCAN+U", "program": "dft", "energy_above_hull_meV_per_atom": 0, "magnetic_order": "ferrimagnetic", "kind_of_order_is_decided_in_this_method": false}, "notes_on_the_results": {"notes": ["The Born charges, as means over directions and each element's atoms, are 1.84 for Cu, 4.02 for Fe, 4.13 for P and −1.89 for O. A line's dipole needn't follow from the mean Born charges, since their principal values run from 0.90 to 2.42 for Cu and from −3.80 to −0.95 for O.", "The remaining notes are on the crystal's structure and ground state.", "The magnetic order is undecided, since the lowest states are too close to rank with confidence.", "The crystal has moments on Cu, which has no U, and in our tests on such compounds the gap in r²SCAN+U was typically a third of HSE06's."]}, "run_times": {"this_property": ["r²SCAN+U finite-difference Γ-point phonons with their ground state (42 atoms, 36 k-points, spin-polarised): 85 min on 16 vCPUs (AMD EPYC).", "r²SCAN+U single point with Berry-phase polarisation, 64 runs (42 atoms, 60 k-points, spin-polarised): 4.0 to 9.8 min each on 16 vCPUs (AMD EPYC), summing to 7.7 h.", "HSE06 single point (42 atoms, 12 k-points, spin-polarised): 1.7 min on 16 vCPUs (AMD EPYC).", "HSE06 DFPT permittivity and Born charges with their ground state (42 atoms, 12 k-points, spin-polarised): 33 min on 32 vCPUs (AMD EPYC).", "Together these used 164 vCPU-hours."]}}